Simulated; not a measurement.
{"formula": "TlInBi", "space_group": "P-6m2", "property": "orbital make-up of the electronic states", "method": {"name": "r²SCAN+rVV10, with Löwdin's projections of the states", "program": "our DFT code", "known_error": "In our tests on 61 crystals, our DFT code and VASP agreed within 0.05 eV on a centre and 1 point on a share nine times in ten, but another choice of orbitals often changes a share by 10 to 60% of itself, and typically moves a centre by 0.1 eV, or by 0.3 for an early metal's d and 0.7 for a metal's p."}, "notes": ["Our DFT code projects the states on free atoms' orbitals, made orthogonal by Löwdin's method, and our own script averages over energy, so counts and shares are approximate.", "A shell's centre is the mean energy of the middle 80% of its filled states, over all its element's atoms, and its marks are the means around their 10% and 90% points. Its count includes its share of the bonds, so a formally empty shell has one too.", "Energies are from the Fermi level, and states are counted down to −17 eV. A shell may have gaps between its marks, so its centre is a mean and needn't be a level. Weight in a distant band can pull a mark far out, and the centre too.", "Densities of states are of both spins, and are converged to about 5%, except beside narrow peaks and in dips. Those at the Fermi level are averaged over about 0.1 eV, so beside a steep edge they take in its tail.", "The rest of the states lies in shells that aren't named, such as most elements' outer s, or in no orbital, as between the atoms.", "These states are calculated without spin–orbit coupling, which would split Bi 6p, In 5p and Tl 6p."], "caution": "The crystal's structure or ground state is in some doubt; see the notes after the results.", "structure": {"cell": {"a": 5.558, "c": 3.283}, "sites": [["Tl", "1a", 0, 0, 0], ["In", "1d", "1/3", "2/3", 0.5], ["Bi", "1f", "2/3", "1/3", 0.5]], "relaxed_in": "r²SCAN+rVV10", "starting_structure": "a calculated one, made by putting other elements into a structure from the Materials Project or the Crystallography Open Database and relaxing it with the learned potential PET-OMat"}, "values": {"filled_shells": {"Tl 6s": {"electrons_per_atom": 1.7, "centre_eV": -5.65, "lower_mark_eV": -8.0, "upper_mark_eV": -1.9}, "Tl 6p": {"electrons_per_atom": 1.4, "centre_eV": null, "lower_mark_eV": null, "upper_mark_eV": -0.6}, "In 5s": {"electrons_per_atom": 1.3, "centre_eV": -4.72, "lower_mark_eV": -7.8, "upper_mark_eV": -1.5}, "In 5p": {"electrons_per_atom": 1.7, "centre_eV": null, "lower_mark_eV": null, "upper_mark_eV": -0.4}, "Bi 6s": {"electrons_per_atom": 1.8, "centre_eV": -10.7, "lower_mark_eV": -12.4, "upper_mark_eV": -4.9}, "Bi 6p": {"electrons_per_atom": 3.1, "centre_eV": -2.62, "lower_mark_eV": -6.8, "upper_mark_eV": -0.6}}, "states_at_the_fermi_level_per_eV_per_atom": 0.44, "mean_states_per_eV_per_atom_in_ranges_from_the_fermi_level": {"−1.5 to 0 eV": 0.47, "−0.3 to 0 eV": 0.43, "0 to 0.3 eV": 0.46, "0 to 1.5 eV": 0.45}, "shares_at_the_fermi_level_percent": {"Bi 6p": 36, "In 5p": 27, "Tl 6p": 18, "In 5s": 7, "Tl 6s": 6, "Bi 6s": 3, "the rest": 2}, "states_at_the_fermi_level_per_eV_per_atom_of_its_element": {"Tl 6s": 0.082, "Tl 6p": 0.25, "In 5s": 0.099, "In 5p": 0.36, "Bi 6s": 0.04, "Bi 6p": 0.47}}, "ground_state": {"method": "r²SCAN+rVV10", "program": "our DFT code", "energy_above_hull_meV_per_atom": 30, "magnetic_order": "none"}, "notes_on_the_results": {"notes": ["Part of Tl 6p lies far down, among the s bands, which pull its lower mark down to −10.6 eV, and can pull its centre too, which comes out at −3.99 eV, so neither is given as a value.", "Part of In 5p lies far down, among the s bands, which pull its lower mark down to −10.2 eV, and can pull its centre too, which comes out at −3.36 eV, so neither is given as a value.", "Within 1.5 eV of the Fermi level the density of states, per eV and atom and averaged over about 0.1 eV, is highest (0.54) at −0.45 eV. Within 1.5 eV of the Fermi level it is lowest (0.42) at +0.85 eV.", "The remaining notes are on the crystal's structure and ground state.", "The crystal lies 30 meV per atom above another structure of this formula, one from Alexandria in space group Pnma."]}, "run_times": {"this_property": ["Our DFT code, r²SCAN+rVV10 single point with density of states (3 atoms, 704 k-points, 3,920-point k-mesh for the density of states): 46 s on 4 vCPUs (Intel Xeon)."]}}